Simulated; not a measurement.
{"formula": "BaCoTe2O8", "space_group": "C2/m", "property": "magnetic ordering temperature, exchange couplings and magnons", "method": {"name": "r²SCAN+U (U = 2.3 eV on Co) fit to collinear orders' energies, with a classical Monte Carlo", "program": "The DFT code and UppASD 6.0.2", "known_error": "On oxides and fluorides with a U it was mostly too low, and came within a quarter of the measured ordering temperature for 7 of 9 in our first test but only 1 of 11 in a second, where it gave 0.1 to 2 times the measured one, and it was far too high for a ferromagnetic iodide."}, "notes": ["These values belong to the calculated collinear order, which may well not be the real one, and another order would have others.", "The couplings are from the energies of collinear orders, with the relaxed crystal held. 10 runs were made, in cells of up to 24 atoms. The k-meshes have 24 to 36 points.", "The Curie–Weiss temperature is much rougher than an ordering temperature, and can have the wrong sign where couplings compete.", "A coupling's neighbours are the number of such pairs that an atom of its first site has, on average.", "With the same couplings, quantum spins S would have mean-field and Curie–Weiss temperatures (S + 1)/S times as large as these classical ones.", "With a U the couplings and magnons may still be too strong. Classical spins order too low, which can hide that in the temperature.", "The values leave out spin–orbit coupling.", "The remaining notes are on the crystal's structure and ground state.", "In our tests on oxides, the gap in r²SCAN with a U missed measured ones by 0.5 eV on average, and was about as often too wide as too narrow.", "r²SCAN+U can choose the wrong magnetic order, or give one to a crystal that really has none."], "caution": "Some of these results are doubtful; see the notes after them.", "structure": {"cell": {"a": 8.49, "b": 5.839, "c": 7.936, "beta": 95.4}, "sites": [["Ba", "2a", 0, 0, 0], ["Co", "2c", 0, 0, 0.5], ["Te", "4i", 0.3774, 0, 0.7032], ["O", "4i", 0.236, 0, 0.5169], ["O", "4i", 0.3061, 0, 0.9127], ["O", "8j", -0.0013, 0.2431, 0.2989]], "relaxed_in": "r²SCAN+U (U = 2.3 eV on Co)", "starting_structure": "a calculated one from the Alexandria database"}, "values": {"neel_temperature_K": null, "mean_field_temperature_K": 12, "curie_weiss_temperature_K": -11, "model_keeps_the_order": null, "magnon_bandwidth_meV": null, "mean_spins_with_what_they_induce_μB": {"Co": 3.0}, "chief_couplings": [{"pair": "Co–Co", "distance_Å": 5.15, "neighbours": 4, "spins": "half opposed", "J_meV": 0.11}, {"pair": "Co–Co", "distance_Å": 5.84, "neighbours": 2, "spins": "opposed", "J_meV": -1.58}]}, "ground_state": {"method": "r²SCAN+U", "program": "dft", "energy_above_hull_meV_per_atom": 159, "magnetic_order": "antiferromagnetic"}, "notes_on_the_results": {"notes": ["They are fitted to E = −Σ J e·e over pairs of unit vectors, so a positive J favours parallel spins. There are 4 couplings, out to 9.1 Å, which take in those of longer bonds. Of the couplings, 2 are too small to tell from none, and taken as none. The fit has no separate term for one bond within that reach, at 8.49 Å, so its coupling is either missing or taken in by others. The fit misses the energies by 0.02 meV per spin, where those energies span 3.4 meV per spin.", "All of one atom's couplings add up to: Co +3.15 meV. In such a sum each counts as positive where it favours this order. In the model, parallel spins lie 2.9 meV per spin above this order, with the structure held.", "Cooled in UppASD, the model ends in a spiral or canted state, under 0.01 meV per spin below this order. That gain is 0.2% of the cooled state's energy. In that state the Co–Co pairs at 5.15 Å that are opposed in this order have a mean cosine of +0.07, and the Co–Co pairs at 5.15 Å that are parallel in this order have a mean cosine of 0.00. The gain is under twice what the fit misses its own energies by, so it doesn't show which state is really lower.", "In a classical Monte Carlo (UppASD) the cooled state orders at 0.55 K, against 12 K in mean field. Since that state isn't the collinear order that was calculated, only the mean-field figure, which is nearly the same for both, is given as a value. In two directions or three the order has next to no stiffness against a slow twist, since its couplings are weak there, or cancel. The Monte Carlo's figure then rests on what little holds the order together, and on the shape of the sample that was simulated, so it isn't given as a value. Whether and where the real crystal orders would also depend on quantum fluctuations and on the anisotropy, which is left out."]}, "run_times": {"this_property": ["r²SCAN+U single point, 4 runs (24 atoms, spin-polarised): from 13 s (30 k-points) to 35 s (36 k-points) on 16 vCPUs (Intel Xeon), summing to 91 s.", "r²SCAN+U single point, 6 runs (24 atoms, 24 k-points, spin-polarised): 45 s to 2.6 min each on 4 vCPUs, summing to 7.3 min.", "UppASD, classical Heisenberg Monte Carlo temperature scan with the model's ground state and spin waves (2 spins and 6 couplings per cell, supercells of some thousands of spins): 55 s on 16 vCPUs (AMD EPYC).", "Together these used 68 vCPU-minutes."]}}